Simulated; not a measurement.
{"material": "amorphous SiO₂/largely crystalline HfO₂ with an oxide layer of 75% Ta and 25% Gd", "family": "dipole layers between amorphous silica and largely crystalline hafnia", "design": {"dopant": "Gd", "codopant": "Ta", "share": 75}, "added_cations_1e14_per_cm2": {"Gd": 1.81, "Ta": 5.44}, "method": "Learned potentials made this structure. NEP89 quenched the two films, and PET-MAD relaxed them, and then, with every mass set to 25 u, melted the middle of the stack at 5000 K, held it at 3200 K for 4.5 ps, cooled it to 1400 K in 9 ps and then to 100 K, and relaxed it. r²SCAN in VASP at 420 eV (PAW, Γ point, dipole correction) then relaxed it for up to 12 steps, towards 0.12 eV/Å. Atoms tagged 0 stayed where the potentials put them, and those tagged 2 moved as one body. A threshold shift is the vacuum step of a blank, which is the same stack with a layer of HfO₂, less this stack's. The learned potential is poor for open 4f shells, so it melted Y in place of Gd, and only the DFT relaxation tells the two apart. There Gd is trivalent, with its 4f electrons held in the core, so their levels are left out of the gap. Our DFT code has no PAW file of Eu, Gd or Yb with 4f in the core, so VASP calculated these cells. The undoped ones are our DFT code's.", "check_against_measurements": "This method missed its check: for six elements, differences between mean shifts were 0.32 V off, where 0.25 was allowed and predicting no change gives 0.44. That supports a large change's direction, and not its size. The other quantities are unchecked. Measured with Gd alone, in other stacks: about −0.35 V from a cap of unknown dose, though +0.11 V without the gate's silicon overlayer (Caraveo-Frescas et al., Applied Physics Letters, 2012).", "limits": "There is no silicon channel, gate metal or fixed charge, and the layer was put at the interface by hand. The potentials have no explicit long-range electrostatics. PET-MAD's energies favour large dipoles more than r²SCAN's do, so it probably exaggerates differences between layers. The slab's free faces can set its gap. The melt's height is fixed by an assumed volume for each oxide, which the added thickness mostly repeats.", "note": "This is one small glass. Its step scatters from glass to glass by 0.6 to 1.2 V, depending on the layer, so only the mean of many is a prediction. A state's shares are of its weight inside VASP's PAW spheres, and another division would give other shares.", "zero_of_the_shifts": "The blank only adds HfO₂ to HfO₂, which should shift nothing, yet its vacuum step lies 0.26 ± 0.05 V from that of the stack with no layer, for an unknown cause. So the zero of these shifts is unsure by about that much, and those from the blank were mostly more negative than the measured ones. This layer's mean shift is negative from the blank and positive from the stack with no layer, so the calculation doesn't show which way it moves a threshold.", "threshold_shift_of_all_cells_V": {"mean": -0.2, "standard_error": 0.069, "cells": 125, "mean_from_the_stack_with_no_layer": 0.067}, "left_out_of_the_mean_because": "the gap was under 0.2 eV", "r2SCAN": {"vacuum_step_hafnia_less_silica_eV": -3.057, "slab_gap_eV": 0.065, "highest_filled_state_shares": {"O": 0.99, "Si": 0.01, "Hf": 0.0, "Ta": 0.0, "Gd": 0.0}, "lowest_empty_state_shares": {"O": 0.14, "Si": 0.0, "Hf": 0.1, "Ta": 0.74, "Gd": 0.03}, "threshold_shift_V": 1.397, "largest_force_left_eV_per_angstrom": 0.906, "dopants": {"Gd": {"effective_coordination_number": 4.81, "oxygen_bond_angstrom": 2.278, "share_of_its_oxygens_on_Si": 0.22, "share_of_its_oxygens_on_Hf": 0.56}, "Ta": {"effective_coordination_number": 4.9, "oxygen_bond_angstrom": 1.935, "share_of_its_oxygens_on_Si": 0.36, "share_of_its_oxygens_on_Hf": 0.36}}, "Si_O_Si_bridges": 42, "oxygens_on_one_Si": 12, "O_O_bonds": 0}, "structure_from_the_learned_potentials": {"cell_angstrom": [10.5, 10.5, 29.0], "elements": "O O O O O O Si O O O O Si O Si O O O O O O Si Si O O O Si O O Si Si O O Si O O O Si Si O O O Si O Si O Si O O O O O Si Si Si O O Si Si O Si O Si O Si O O O Si O O O Si O Hf Hf O O Hf O Hf Hf O O Hf O O Hf O O O O O Hf Hf Hf O O O O O O Hf O Hf O O O Hf O Hf O Hf Hf Hf O O Hf O O O O O O Hf O O O O O O O O Hf O O O Hf Hf O O Hf Hf O O O O O O Ta O Gd Ta O O O Ta O O O O O Ta O O O Ta Gd Ta O O", "tags": "01110010100100101010101110010100001011001011010001100111001001001101110112221122112222222111111122212222122211122111112121111222112112212122211111111111111111111111111111", "positions_angstrom": [[5.513, 0.102, 5.413], [8.834, 8.881, 10.962], [10.41, 5.528, 12.251], [6.782, 7.212, 9.92], [1.048, 9.253, 6.176], [4.401, 6.578, 8.301], [4.331, 3.751, 9.521], [0.268, 1.223, 5.372], [5.117, 9.144, 15.21], [9.171, 1.807, 7.358], [7.974, 6.078, 5.244], [5.726, 2.447, 12.0], [6.774, 4.021, 6.222], [9.333, 6.546, 7.985], [9.63, 0.553, 9.628], [2.059, 8.61, 8.49], [9.137, 0.743, 12.196], [5.366, 3.629, 8.303], [9.31, 6.663, 9.602], [2.837, 3.448, 8.863], [5.355, 7.565, 9.181], [8.251, 4.642, 6.022], [4.301, 5.12, 10.359], [8.126, 6.602, 12.039], [1.919, 6.222, 16.425], [6.03, 10.327, 8.427], [4.247, 4.987, 6.259], [5.993, 10.375, 10.1], [10.263, 1.562, 8.51], [3.951, 6.418, 11.236], [8.074, 7.434, 7.431], [4.642, 2.486, 6.004], [9.298, 1.867, 5.738], [9.106, 3.44, 5.3], [0.783, 9.945, 11.496], [2.879, 0.58, 5.912], [5.188, 10.088, 11.545], [1.484, 5.236, 12.265], [4.71, 0.629, 7.886], [7.489, 8.835, 5.317], [2.171, 1.101, 13.05], [4.408, 0.924, 6.296], [2.385, 6.435, 11.651], [2.155, 0.366, 11.598], [7.22, 0.104, 7.373], [2.733, 5.667, 15.146], [5.75, 8.758, 8.19], [9.016, 5.047, 7.411], [2.831, 7.26, 6.356], [2.049, 1.502, 10.466], [3.557, 10.076, 11.429], [1.318, 0.357, 6.292], [1.547, 7.996, 7.082], [1.702, 2.994, 9.975], [1.911, 5.119, 13.837], [1.719, 3.939, 11.309], [7.268, 7.373, 5.997], [4.265, 6.544, 6.679], [5.558, 0.91, 12.435], [5.257, 3.793, 6.691], [1.049, 0.831, 7.829], [9.06, 5.798, 13.098], [5.643, 7.14, 6.037], [7.098, 10.354, 5.761], [4.822, 2.717, 10.701], [4.361, 7.773, 10.453], [0.276, 7.023, 7.365], [9.736, 10.248, 11.016], [4.895, 6.31, 12.544], [0.25, 2.93, 9.263], [8.124, 0.929, 5.1], [8.242, 7.372, 10.605], [0.838, 2.379, 18.965], [0.355, 1.867, 23.47], [0.356, 7.122, 23.468], [5.608, 3.02, 23.891], [8.775, 3.039, 16.485], [5.54, 3.516, 18.591], [9.109, 8.272, 23.893], [9.106, 9.707, 22.364], [0.247, 0.592, 19.703], [8.987, 9.891, 20.154], [2.1, 8.27, 23.894], [7.355, 7.123, 23.473], [7.355, 0.618, 21.883], [3.854, 0.618, 21.881], [2.105, 4.456, 22.371], [5.606, 8.271, 23.9], [9.106, 5.829, 23.841], [5.674, 4.713, 20.168], [3.67, 2.338, 18.395], [3.895, 4.824, 18.225], [5.662, 8.605, 18.621], [1.76, 8.035, 17.508], [7.363, 0.873, 19.827], [0.51, 9.447, 18.524], [7.359, 3.344, 22.076], [3.855, 5.869, 21.886], [0.358, 5.86, 21.888], [3.718, 6.892, 14.758], [0.357, 3.335, 22.079], [3.855, 7.12, 23.472], [5.602, 0.58, 23.838], [2.104, 9.705, 22.363], [5.978, 3.902, 16.308], [0.355, 8.584, 22.07], [2.108, 5.827, 23.842], [5.607, 4.46, 22.367], [5.758, 1.309, 16.023], [3.98, 0.801, 19.756], [9.084, 4.679, 20.236], [5.605, 9.708, 22.369], [9.109, 4.458, 22.37], [7.46, 6.112, 19.695], [4.487, 10.297, 17.97], [2.122, 4.72, 20.175], [2.056, 3.633, 17.962], [5.55, 9.922, 20.238], [2.103, 3.017, 23.899], [7.189, 10.094, 18.212], [3.856, 3.343, 22.082], [8.426, 4.381, 13.681], [1.406, 2.769, 16.264], [3.756, 6.176, 19.673], [3.512, 4.244, 15.533], [9.104, 0.577, 23.837], [3.856, 8.591, 22.083], [0.355, 0.611, 21.885], [5.604, 2.029, 20.062], [9.025, 1.985, 20.133], [7.354, 5.87, 21.889], [9.38, 0.96, 17.833], [9.008, 8.883, 18.198], [9.106, 3.019, 23.896], [5.604, 5.829, 23.841], [8.335, 9.849, 16.051], [7.356, 1.874, 23.466], [0.318, 5.857, 19.818], [7.354, 8.592, 22.082], [2.104, 0.575, 23.835], [3.854, 1.87, 23.467], [9.257, 3.227, 18.538], [2.18, 10.496, 20.193], [9.289, 7.203, 19.508], [5.246, 3.223, 13.41], [0.207, 4.708, 18.151], [7.296, 2.808, 11.846], [3.398, 1.501, 15.236], [4.845, 2.929, 15.195], [7.535, 4.754, 18.204], [9.741, 8.794, 14.906], [7.93, 1.2, 16.587], [7.297, 7.516, 18.051], [1.831, 7.119, 19.345], [6.61, 6.667, 14.823], [1.288, 1.716, 14.656], [2.552, 9.475, 16.3], [10.257, 7.945, 16.771], [0.009, 2.699, 13.652], [5.716, 8.886, 12.528], [5.637, 7.175, 20.015], [8.685, 2.365, 13.13], [7.167, 2.195, 18.194], [7.914, 1.617, 14.576], [3.9, 7.708, 18.17], [4.166, 10.41, 16.11], [7.864, 5.133, 15.903], [5.312, 7.549, 13.924], [9.296, 6.658, 14.445], [0.365, 0.216, 15.008]]}, "structure_after_r2SCAN": {"cell_angstrom": [10.5, 10.5, 29.0], "elements": "O O O O O O Si O O O O Si O Si O O O O O O Si Si O O O Si O O Si Si O O Si O O O Si Si O O O Si O Si O Si O O O O O Si Si Si O O Si Si O Si O Si O Si O O O Si O O O Si O Hf Hf O O Hf O Hf Hf O O Hf O O Hf O O O O O Hf Hf Hf O O O O O O Hf O Hf O O O Hf O Hf O Hf Hf Hf O O Hf O O O O O O Hf O O O O O O O O Hf O O O Hf Hf O O Hf Hf O O O O O O Ta O Gd Ta O O O Ta O O O O O Ta O O O Ta Gd Ta O O", "tags": "01110010100100101010101110010100001011001011010001100111001001001101110112221122112222222111111122212222122211122111112121111222112112212122211111111111111111111111111111", "positions_angstrom": [[5.513, 0.102, 5.413], [8.816, 8.845, 10.882], [10.334, 5.423, 12.067], [6.744, 7.184, 9.909], [1.048, 9.253, 6.176], [4.401, 6.578, 8.301], [4.323, 3.76, 9.499], [0.268, 1.223, 5.372], [5.154, 9.08, 15.206], [9.171, 1.807, 7.358], [7.974, 6.078, 5.244], [5.769, 2.398, 11.902], [6.774, 4.021, 6.222], [9.333, 6.546, 7.985], [9.605, 0.57, 9.627], [2.059, 8.61, 8.49], [9.18, 0.592, 12.21], [5.366, 3.629, 8.303], [9.282, 6.606, 9.601], [2.837, 3.448, 8.863], [5.336, 7.569, 9.161], [8.251, 4.642, 6.022], [4.281, 5.123, 10.34], [8.091, 6.625, 12.021], [1.895, 6.119, 16.36], [6.03, 10.327, 8.427], [4.247, 4.987, 6.259], [6.013, 10.38, 10.098], [10.263, 1.562, 8.51], [3.849, 6.44, 11.142], [8.074, 7.434, 7.431], [4.642, 2.486, 6.004], [9.298, 1.867, 5.738], [9.106, 3.44, 5.3], [0.794, 9.845, 11.397], [2.879, 0.58, 5.912], [5.176, 10.064, 11.5], [1.426, 5.237, 12.135], [4.71, 0.629, 7.886], [7.489, 8.835, 5.317], [2.14, 1.015, 12.955], [4.408, 0.924, 6.296], [2.259, 6.458, 11.468], [2.145, 0.289, 11.488], [7.22, 0.104, 7.373], [2.699, 5.676, 15.025], [5.75, 8.758, 8.19], [9.016, 5.047, 7.411], [2.831, 7.26, 6.356], [2.04, 1.458, 10.404], [3.554, 10.023, 11.379], [1.318, 0.357, 6.292], [1.547, 7.996, 7.082], [1.709, 2.966, 9.952], [1.809, 5.254, 13.724], [1.768, 3.878, 11.312], [7.268, 7.373, 5.997], [4.265, 6.544, 6.679], [5.504, 0.891, 12.408], [5.257, 3.793, 6.691], [1.049, 0.831, 7.829], [9.038, 5.724, 12.983], [5.643, 7.14, 6.037], [7.098, 10.354, 5.761], [4.822, 2.712, 10.659], [4.346, 7.797, 10.43], [0.276, 7.023, 7.365], [9.749, 10.176, 10.944], [4.713, 6.323, 12.513], [0.237, 2.926, 9.281], [8.124, 0.929, 5.1], [8.21, 7.342, 10.557], [0.764, 2.342, 18.722], [0.344, 1.915, 23.313], [0.345, 7.17, 23.311], [5.597, 3.068, 23.734], [8.814, 2.926, 16.392], [5.518, 3.505, 18.447], [9.098, 8.32, 23.736], [9.096, 9.755, 22.207], [0.223, 0.571, 19.536], [8.957, 9.891, 20.003], [2.09, 8.318, 23.737], [7.344, 7.171, 23.316], [7.344, 0.666, 21.726], [3.844, 0.666, 21.724], [2.095, 4.504, 22.214], [5.595, 8.319, 23.744], [9.095, 5.877, 23.684], [5.671, 4.714, 20.005], [3.618, 2.362, 18.298], [3.886, 4.821, 18.056], [5.626, 8.624, 18.447], [1.732, 8.029, 17.328], [7.361, 0.87, 19.665], [0.523, 9.393, 18.399], [7.348, 3.392, 21.92], [3.845, 5.917, 21.729], [0.348, 5.908, 21.732], [3.675, 6.94, 14.749], [0.346, 3.383, 21.922], [3.844, 7.168, 23.316], [5.592, 0.628, 23.681], [2.094, 9.753, 22.206], [5.974, 3.845, 16.226], [0.345, 8.632, 21.913], [2.097, 5.875, 23.686], [5.596, 4.508, 22.21], [5.771, 1.277, 15.945], [3.955, 0.814, 19.606], [9.073, 4.707, 20.105], [5.594, 9.756, 22.212], [9.098, 4.506, 22.213], [7.473, 6.167, 19.513], [4.387, 10.294, 17.855], [2.107, 4.729, 20.029], [2.009, 3.662, 17.812], [5.533, 9.924, 20.086], [2.093, 3.065, 23.742], [7.091, 10.15, 18.011], [3.845, 3.391, 21.925], [8.385, 4.305, 13.536], [1.456, 2.834, 16.105], [3.751, 6.178, 19.482], [3.552, 4.268, 15.254], [9.094, 0.625, 23.68], [3.846, 8.639, 21.927], [0.344, 0.659, 21.728], [5.593, 2.015, 19.883], [9.033, 1.978, 19.984], [7.344, 5.918, 21.732], [9.315, 0.728, 17.727], [9.014, 8.966, 17.938], [9.095, 3.067, 23.739], [5.593, 5.877, 23.684], [8.283, 9.78, 15.884], [7.345, 1.922, 23.309], [0.297, 5.884, 19.665], [7.344, 8.64, 21.925], [2.093, 0.623, 23.678], [3.844, 1.918, 23.31], [9.234, 3.239, 18.429], [2.159, 10.52, 20.058], [9.308, 7.203, 19.287], [5.403, 3.255, 13.292], [0.178, 4.705, 18.028], [7.357, 2.649, 11.663], [3.42, 1.51, 15.088], [4.859, 2.918, 15.033], [7.571, 4.794, 18.052], [9.694, 8.812, 14.628], [7.854, 1.139, 16.458], [7.302, 7.59, 17.913], [1.83, 7.096, 19.16], [6.604, 6.591, 14.698], [1.281, 1.733, 14.514], [2.514, 9.454, 16.118], [10.262, 8.018, 16.53], [0.022, 2.713, 13.483], [5.706, 8.868, 12.497], [5.626, 7.174, 19.819], [8.697, 2.284, 13.005], [7.219, 2.236, 18.099], [7.881, 1.569, 14.455], [3.886, 7.695, 18.004], [4.137, 10.398, 15.977], [7.917, 5.102, 15.774], [5.281, 7.523, 13.864], [9.345, 6.549, 14.345], [0.294, 0.278, 14.902]]}, "run_times": ["melt and quench of 2 cells with the learned potential PET-MAD, 64 runs (170 atoms): 2,797 to 6,468 s each on 4 vCPUs (AMD EPYC, Intel Xeon).", "r²SCAN relaxation in VASP, 127 runs (170 atoms): 1,144 to 11,300 s each on 16 vCPUs (AMD EPYC, Intel Xeon).", "HSE06 single point in VASP, 4 runs (170 atoms): 1,618 to 2,633 s each on 16 vCPUs (AMD EPYC)."]}